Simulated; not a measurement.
{"formula": "Sr2BiAlO6", "space_group": "P2_1/c", "property": "Bader charges", "method": {"name": "r²SCAN, with Bader's analysis of the density", "program": "our DFT code", "known_error": "In our tests on over 100 crystals, our DFT code's and VASP's mean charges of an element differed by 0.01 e in the median, and by about 0.3 e at most, in perchlorates, where our DFT code's match a calculation with all the electrons."}, "notes": ["A Bader charge is not an oxidation state: in a salt it's usually smaller, and in an alloy it also counts how the atoms share the space.", "Our own script averages the atoms' charges, and gives any maximum of the density on a bond between two like atoms of a non-metal or metalloid to those atoms.", "The values leave out spin–orbit coupling.", "The remaining notes are on the crystal's structure and ground state.", "The gap in r²SCAN is typically 20 to 30% too narrow, by our tests."], "values": {"mean_charges_e": {"Sr": 1.62, "Bi": 2.62, "Al": 2.6, "O": -1.41}, "mean_basin_volumes_Å3": {"Sr": 15.6, "Bi": 11.7, "Al": 3.3, "O": 13.2}}, "structure": {"cell": {"a": 5.636, "b": 5.608, "c": 9.721, "beta": 125.3}, "sites": [["Sr", "4e", 0.2544, 0.0162, 0.751], ["Bi", "2a", 0, 0, 0], ["Al", "2d", 0.5, 0, 0.5], ["O", "4e", 0.2053, 0.0057, 0.2605], ["O", "4e", 0.2669, 0.7176, 0.0288], ["O", "4e", 0.3122, 0.2373, 0.029]], "relaxed_in": "r²SCAN", "starting_structure": "a calculated one from the Alexandria database"}, "ground_state": {"method": "r²SCAN", "program": "our DFT code", "energy_above_hull_meV_per_atom": 21, "magnetic_order": "none"}, "run_times": {"this_property": ["Our DFT code, r²SCAN single point with Bader charges (20 atoms, 150 k-points): 11 s on 16 vCPUs (AMD EPYC)."]}}